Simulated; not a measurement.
{"formula": "Sr3Fe2RhO9", "space_group": "P-3m1", "property": "Bader charges", "method": {"name": "r²SCAN+U (U = 2.5 eV on Fe), with Bader's analysis of the density", "program": "our DFT code", "known_error": "In our tests on over 100 crystals, our DFT code's and VASP's mean charges of an element differed by 0.01 e in the median, and by about 0.3 e at most, in perchlorates, where our DFT code's match a calculation with all the electrons."}, "notes": ["Sites are numbered by element in the order of the structure's list, and are given only where an element's atoms differ by 0.05 e or more.", "A Bader charge is not an oxidation state: in a salt it's usually smaller, and in an alloy it also counts how the atoms share the space.", "Our own script averages the atoms' charges, and gives any maximum of the density on a bond between two like atoms of a non-metal or metalloid to those atoms.", "The remaining notes are on the crystal's structure and ground state.", "r²SCAN+U can choose the wrong magnetic order, or give one to a crystal that really has none."], "caution": "The crystal's structure or ground state is in some doubt; see the notes after the results.", "values": {"mean_charges_e": {"Sr": 1.65, "Fe": 1.91, "Rh": 1.96, "O": -1.19}, "charges_of_unlike_sites_e": {"O1": -1.3, "O2": -1.14}, "mean_basin_volumes_Å3": {"Sr": 15.8, "Fe": 7.2, "Rh": 9.4, "O": 12.4}}, "structure": {"cell": {"a": 5.558, "c": 6.814}, "sites": [["Sr", "1a", 0, 0, 0], ["Sr", "2d", "1/3", "2/3", 0.3305], ["Fe", "2d", "1/3", "2/3", 0.8491], ["Rh", "1b", 0, 0, 0.5], ["O", "3e", 0.5, 0, 0], ["O", "6i", 0.1639, 0.8361, 0.6618]], "relaxed_in": "r²SCAN+U (U = 2.5 eV on Fe)", "starting_structure": "a calculated one from the Alexandria database"}, "ground_state": {"method": "r²SCAN+U", "program": "our DFT code", "energy_above_hull_meV_per_atom": 13, "magnetic_order": "antiferromagnetic"}, "notes_on_the_results": {"notes": ["The remaining notes are on the crystal's structure and ground state.", "Against the structure on which the magnetic orders were first compared, the lowest one's relaxation shifts atoms by up to 0.07 Å.", "The crystal has moments on Rh, which has no U, and in our tests on such compounds so narrow a gap in r²SCAN+U was typically a seventh of HSE06's.", "The ground state leaves out spin–orbit coupling, which is strong on Rh, and can change or remove the moments, and with them the order and any gap."]}, "run_times": {"this_property": ["Our DFT code, r²SCAN+U single point with Bader charges (30 atoms, 144 k-points, spin-polarised): 35 s on 16 vCPUs (AMD EPYC)."]}}